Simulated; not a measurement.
{"formula": "C14H20CoSi2", "space_group": "P2_1", "property": "orbital make-up of the electronic states", "method": {"name": "r²SCAN+rVV10, with Löwdin's projections of the states", "program": "our DFT code", "known_error": "In our tests on 61 crystals, our DFT code and VASP agreed within 0.05 eV on a centre and 1 point on a share nine times in ten, but another choice of orbitals often changes a share by 10 to 60% of itself, and typically moves a centre by 0.1 eV, or by 0.3 for an early metal's d and 0.7 for a metal's p."}, "notes": ["Our DFT code projects the states on free atoms' orbitals, made orthogonal by Löwdin's method, and our own script averages over energy, so counts and shares are approximate.", "A shell's centre is the mean energy of the middle 80% of its filled states, over all its element's atoms, and its marks are the means around their 10% and 90% points. Its count includes its share of the bonds, so a formally empty shell has one too.", "Energies are from the valence-band top, and states are counted down to −12 eV, or −17 for Si 3p and C 2p. A shell may have gaps between its marks, so its centre is a mean and needn't be a level. Weight in a distant band can pull a mark far out, and the centre too.", "The shares of the highest filled and the lowest empty state are means over any states that are degenerate with them. Those within 0.3 eV can differ, since a flatter band nearby can outweigh that state.", "The rest of the states lies in shells that aren't named, such as most elements' outer s, or in no orbital, as between the atoms. Most metals' empty p shells aren't projected on, so their neighbours' counts and shares take in part of that weight.", "The remaining notes are on the crystal's structure and ground state.", "Without a U, the gap in r²SCAN+rVV10 of a compound with moments on an open d shell can be several times too narrow.", "r²SCAN+rVV10 can choose the wrong magnetic order, or give one to a crystal that really has none."], "caution": "The crystal's structure or ground state is in some doubt; see the notes after the results.", "values": {"filled_shells": {"Co 3d": {"electrons_per_atom": 7.6, "centre_eV": -2.37, "lower_mark_eV": -4.9, "upper_mark_eV": -1.2}, "Si 3p": {"electrons_per_atom": 2.2, "centre_eV": -5.44, "lower_mark_eV": null, "upper_mark_eV": -2.3}, "C 2p": {"electrons_per_atom": 3.3, "centre_eV": -6.52, "lower_mark_eV": -11.3, "upper_mark_eV": -3.4}, "H 1s": {"electrons_per_atom": 0.6, "centre_eV": -7.17, "lower_mark_eV": -10.6, "upper_mark_eV": -5.4}}, "shares_within_0.3_eV_of_the_valence_band_top_percent": {"C 2p": 53, "Co 3d": 42, "Si 3p": 3, "H 1s": 1, "the rest": 2}, "shares_within_0.3_eV_of_the_conduction_band_bottom_percent": {"C 2p": 50, "Co 3d": 46, "H 1s": 1, "the rest": 3}, "shares_of_the_highest_filled_state_percent": {"C 2p": 53, "Co 3d": 42, "Si 3p": 3, "H 1s": 1, "the rest": 2}, "shares_of_the_lowest_empty_state_percent": {"C 2p": 48, "Co 3d": 45, "H 1s": 2, "the rest": 4}, "other_spins_edge_below_the_valence_band_top_eV": 1.41, "other_spins_edge_above_the_conduction_band_bottom_eV": 0.54, "top_and_bottom_have_opposite_spins": false}, "structure": {"cell": {"a": 8.122, "b": 10.163, "c": 8.414, "beta": 89.96}, "sites": [["Co", "2a", 0.2085, -0.0001, 0.0923], ["Si", "2a", 0.1965, 0.0798, 0.7041], ["Si", "2a", 0.4081, 0.9228, 0.755], ["C", "2a", 0.0134, 0.5237, 0.0199], ["C", "2a", 0.0309, 0.5598, 0.8556], ["C", "2a", 0.0397, 0.0057, 0.567], ["C", "2a", 0.08, 0.164, 0.1739], ["C", "2a", 0.1005, 0.1101, 0.9027], ["C", "2a", 0.1658, 0.1907, 0.0275], ["C", "2a", 0.2695, 0.2403, 0.6202], ["C", "2a", 0.2795, 0.8093, 0.0504], ["C", "2a", 0.2797, 0.8334, 0.2187], ["C", "2a", 0.3619, 0.7628, 0.6519], ["C", "2a", 0.3803, 0.4813, 0.2993], ["C", "2a", 0.3986, 0.8919, 0.9738], ["C", "2a", 0.3914, 0.9369, 0.2481], ["C", "2a", 0.4591, 0.9764, 0.0972], ["H", "2a", 0.0093, 0.4139, 0.3849], ["H", "2a", 0.0644, 0.5721, 0.4528], ["H", "2a", 0.0788, 0.4439, 0.0765], ["H", "2a", 0.0954, 0.9836, 0.4516], ["H", "2a", 0.1112, 0.5128, 0.7703], ["H", "2a", 0.1017, 0.211, 0.2872], ["H", "2a", 0.1653, 0.3073, 0.6039], ["H", "2a", 0.201, 0.7385, -0.0084], ["H", "2a", 0.2035, 0.7831, 0.3046], ["H", "2a", 0.2381, 0.728, 0.6806], ["H", "2a", 0.2638, 0.2622, 0.0138], ["H", "2a", 0.2897, 0.4037, 0.278], ["H", "2a", 0.329, 0.2268, 0.5049], ["H", "2a", 0.3586, 0.2883, 0.6983], ["H", "2a", 0.3447, 0.5671, 0.2289], ["H", "2a", 0.3713, 0.7723, 0.5231], ["H", "2a", 0.3716, 0.5088, 0.4246], ["H", "2a", 0.419, 0.9808, 0.362], ["H", "2a", 0.4495, 0.6874, 0.6898], ["H", "2a", 0.4548, 0.5566, 0.9198]], "relaxed_in": "r²SCAN+rVV10", "starting_structure": "a measured one from the Crystallography Open Database"}, "ground_state": {"method": "r²SCAN+rVV10", "program": "our DFT code", "energy_above_hull_meV_per_atom": 170, "magnetic_order": "ferromagnetic", "kind_of_order_is_decided_in_this_method": false}, "notes_on_the_results": {"notes": ["Part of Si 3p lies far down, among the s bands, which pull its lower mark down to −13.0 eV, so that isn't given as a value.", "The remaining notes are on the crystal's structure and ground state.", "The magnetic order is undecided, since the lowest states are too close to rank with confidence.", "The gap depends on the order: in r²SCAN+rVV10 and on the same k-points, another state, with opposed spins and no net moment, has a gap that is 0.08 eV wider."]}, "run_times": {"this_property": ["Our DFT code, r²SCAN+rVV10 single point with density of states (74 atoms, 48 k-points, 294-point k-mesh for the density of states, spin-polarised): 16 min on 16 vCPUs (Intel Xeon)."]}}